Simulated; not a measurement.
{"material": "ZrOs on β-Ga₂O₃(001)", "family": "contacts to zinc oxide and gallium oxide", "design": {"semiconductor": "beta-Ga2O3", "face": "(001)", "contact": "ZrOs"}, "name": "ZrOs on β-Ga₂O₃(001)", "semiconductor": "beta-Ga2O3", "semiconductor_face": "(001)", "contact": "ZrOs", "contact_structure": "relaxed from COD 1523503", "contact_space_group": "Pm-3m", "spin": "none, so any magnetic order is left out", "terminating_element": null, "segregated_element": null, "method": "Periodic cells of alternating semiconductor and contact, each with two interfaces and its own orientation of the contact, which takes the strain. The learned potential PET-MAD chose each cell's endings and arrangement. The DFT code then relaxed all but the semiconductor's middle in r²SCAN (PAW, 480 eV). A barrier joins r²SCAN's Fermi level to the bulk's HSE06 band edges through the electrostatic potential in that middle. It and the interface energy are means of the cell's two interfaces. The interface energy is against the bulk semiconductor and the strained contact, whose strain energy is the learned potential's, at the chemical potentials given, which are in the middle of any range that is left free, and against the pure element for any added atoms. That with no reservoir has each cell at the potentials that favour it least, of those that the two crystals allow. A relaxation has settled once its forces are under 0.12 eV/Å and the next step promises under 0.03 eV, or once they are under 0.35 eV/Å and two steps have gained under 0.03 eV.", "check_against_measurements": {"summary": "This method failed its comparison with measurements on such contacts. Against published electron barriers of 28 contacts on ZnO and β-Ga₂O₃, it was 0.57 eV off (root mean square), and 0.28 eV too low on average. The difference between two contacts was 0.75 eV off, which is worse than the 0.25 eV of predicting none, as it makes barriers vary with the metal far more than measured ones do. Compounds and interface energies are unchecked. That comparison came before the search was made to favour stoichiometric faces, and a rerun of most of its cases was still worse than predicting none. The calculated gaps of ZnO and β-Ga₂O₃ are only 2.50 and 4.19 eV, against a measured 3.35 (as quoted in Allen's thesis, University of Canterbury, 2008) and 4.88 (as quoted by Mock et al., Physical Review B 96, 245205, 2017), so hole barriers are probably too low. So these values are this method's, and aren't known to be a real contact's.", "properties": {}}, "notes": ["every interface is clean and at 0 K; the search lets the outer 3 to 4 Å of each crystal mix, which for a reactive metal can take up most or all of the contact, as that may be only 11 Å thick", "the search is short and can miss the lowest arrangement, and the barriers have no image lowering or band bending", "the k-mesh is shifted to leave out the zone's centre, so states at a band's very edge aren't sampled; a negative barrier means that the Fermi level lies in the band, and its size is rough", "in choosing the cells, any more or less O than a stoichiometric face has was priced at whichever end of the semiconductor's range of chemical potentials favours it least"], "caution": "Some of these results are doubtful; see the notes after them.", "electron_barrier_eV": -0.16, "hole_barrier_eV": 4.35, "hse06_band_gap_eV": 4.19, "interface_energy_J_per_m2": -0.5, "interface_energy_with_no_reservoir_J_per_m2": 0.77, "values_are": "means over the cells", "cells_without_a_result": 0, "barrier_standard_error_eV": 0.22, "barrier_standard_error_is": "from the difference between a cell's two interfaces", "chemical_potentials_against_the_elements_eV": {"Ga": -2.61, "O": -1.74, "Zr": -0.63, "Os": -0.63}, "cells": [{"contact_face": "(210)", "contact_strains_percent": [5.1, -1.3], "area_angstrom2": 74.5, "formula": "Ga64O103Os22Zr29", "electron_barrier_eV": -0.27, "hole_barrier_eV": 4.45, "interface_energy_J_per_m2": -1.04, "rough_electron_barriers_at_the_semiconductors_upper_and_lower_faces_from_the_field_in_its_middle_eV": [-0.66, 0.13], "k_mesh": [4, 4, 1], "largest_force_eV_per_angstrom": 0.072, "relaxation_settled": true, "thickest_mixed_layer_angstrom": 3.1, "contact_atoms": 51, "contact_atoms_over_3.6_angstrom_from_the_semiconductors": 25, "structure_from_the_learned_potential": {"lattice_angstrom": [[4.557, 6.128, 0.0], [-7.596, 6.128, 0.0], [-1.053, 4.404, 37.151]], "species": ["Zr", "Zr", "Zr", "Os", "Os", "Os", "Zr", "Zr", "Zr", "Ga", "Os", "Os", "Zr", "Zr", "Zr", "O", "O", "O", "O", "O", "O", "Ga", "O", "O", "Zr", "Ga", "Ga", "O", "Ga", "O", "O", "O", "O", "Ga", "Ga", "Ga", "O", "O", "O", "O", "O", "O", "O", "Ga", "Ga", "Ga", "Ga", "O", "O", "O", "O", "Ga", "Ga", "Ga", "Ga", "O", "O", "O", "O", "O", "O", "O", "O", "Ga", "Ga", "Ga", "Ga", "O", "O", "O", "O", "Ga", "Ga", "Ga", "Ga", "O", "O", "O", "O", "O", "O", "O", "O", "Ga", "Ga", "Ga", "Ga", "O", "O", "O", "O", "Ga", "Ga", "Ga", "Ga", "O", "O", "O", "O", "O", "O", "O", "O", "Ga", "Ga", "Ga", "Ga", "O", "O", "O", "O", "Ga", "Ga", "Ga", "Ga", "O", "O", "O", "O", "O", "O", "O", "O", "Ga", "Ga", "Ga", "Ga", "O", "O", "O", "O", "Ga", "Ga", "Ga", "Ga", "O", "O", "O", "O", "O", "O", "O", "O", "Ga", "Ga", "Ga", "Ga", "O", "O", "O", "O", "Ga", "Ga", "Ga", "Ga", "O", "O", "O", "O", "O", "O", "O", "Ga", "Ga", "Ga", "Ga", "O", "O", "O", "Ga", "O", "O", "O", "O", "Zr", "Ga", "Ga", "Ga", "O", "O", "O", "O", "O", "Zr", "Zr", "Zr", "Os", "Os", "Zr", "Zr", "Zr", "Os", "Os", "Os", "Zr", "Zr", "Zr", "Os", "Os", "Os", "Zr", "Zr", "Zr", "Os", "Os", "Os", "Zr", "Zr", "Zr", "Os", "Os", "Os", "Zr", "Zr", "Zr", "Os", "Os", "Os"], "cartesian_positions_angstrom": [[-2.286, 5.385, -15.704], [-4.913, 7.385, -15.66], [0.163, 3.339, -15.644], [-2.467, 2.528, -15.004], [-4.956, 4.593, -14.99], [0.058, 0.403, -14.93], [-3.046, 9.91, -13.989], [2.018, 5.611, -13.849], [-0.311, 7.904, -13.847], [-2.982, 7.168, -13.697], [-0.623, 4.967, -13.674], [1.698, 2.677, -13.558], [-0.975, 2.042, -12.909], [-3.273, 4.371, -12.794], [-5.877, 6.039, -12.676], [2.921, 4.094, -12.625], [0.143, 8.974, -12.076], [-2.27, 10.432, -12.064], [2.396, 6.748, -12.07], [-1.537, 3.802, -11.812], [-4.081, 5.675, -11.451], [1.34, 2.324, -11.137], [-0.352, 6.298, -10.803], [-6.404, 6.446, -10.629], [-3.562, 9.963, -10.539], [1.424, 6.45, -10.486], [-0.176, 9.2, -10.228], [-4.612, 8.275, -10.224], [-1.629, 3.337, -9.984], [-0.126, 2.31, -9.95], [-1.862, 8.534, -9.964], [1.471, 8.324, -9.852], [2.386, 4.976, -9.903], [-4.635, 6.426, -9.641], [-1.435, 6.724, -9.382], [0.053, 0.592, -9.121], [-4.595, 4.579, -8.989], [-1.603, 4.708, -8.803], [-2.93, 10.891, -8.779], [-3.108, 6.711, -8.294], [-0.062, 6.669, -8.039], [-5.962, 6.784, -8.056], [3.136, 6.76, -7.994], [3.136, 4.93, -7.389], [-3.089, 4.82, -7.47], [-1.487, 10.902, -7.425], [-0.118, 4.922, -7.288], [-4.528, 9.132, -7.304], [0.006, 3.004, -7.225], [-1.494, 8.992, -7.192], [-3.04, 2.929, -7.143], [-3.056, 8.067, -6.89], [0.028, 8.04, -6.786], [-6.033, 8.192, -6.806], [-1.506, 2.003, -6.763], [-2.969, 11.316, -6.249], [-4.555, 5.165, -6.305], [1.53, 5.127, -6.344], [-1.625, 5.234, -6.242], [0.009, 7.574, -5.033], [-1.512, 1.483, -5.033], [-3.059, 7.64, -5.103], [-6.075, 7.672, -5.069], [-3.038, 10.878, -4.484], [-4.557, 4.751, -4.484], [1.519, 4.751, -4.484], [-1.519, 4.751, -4.484], [0.0, 3.757, -4.196], [-4.557, 9.885, -4.196], [-3.038, 3.757, -4.196], [-1.519, 9.885, -4.196], [0.0, 1.848, -3.866], [-4.557, 7.976, -3.866], [1.519, 7.976, -3.866], [-1.519, 7.976, -3.866], [-3.038, 12.213, -3.178], [-4.557, 6.085, -3.178], [1.519, 6.085, -3.178], [-1.519, 6.085, -3.178], [0.0, 8.141, -2.462], [-1.519, 2.013, -2.462], [-3.038, 8.141, -2.462], [-6.076, 8.141, -2.462], [0.0, 6.251, -1.775], [3.038, 6.251, -1.775], [-3.038, 6.251, -1.775], [-6.076, 6.251, -1.775], [0.0, 4.341, -1.445], [3.038, 4.341, -1.445], [-3.038, 4.341, -1.445], [-1.519, 10.469, -1.445], [0.0, 9.476, -1.156], [-1.519, 3.348, -1.156], [-3.038, 9.476, -1.156], [1.519, 3.348, -1.156], [0.0, 0.476, -0.616], [-4.557, 6.604, -0.616], [1.519, 6.604, -0.616], [-1.519, 6.604, -0.616], [0.0, 9.008, 0.616], [-1.519, 2.88, 0.616], [-3.038, 9.008, 0.616], [1.519, 2.88, 0.616], [0.0, 0.008, 1.156], [-4.557, 6.136, 1.156], [1.519, 6.136, 1.156], [-1.519, 6.136, 1.156], [0.0, 5.143, 1.445], [3.038, 5.143, 1.445], [-3.038, 5.143, 1.445], [-6.076, 5.143, 1.445], [0.0, 3.233, 1.775], [-4.557, 9.361, 1.775], [-3.038, 3.233, 1.775], [-1.519, 9.361, 1.775], [0.0, 1.343, 2.462], [-4.557, 7.471, 2.462], [1.519, 7.471, 2.462], [-1.519, 7.471, 2.462], [0.0, 9.527, 3.178], [-1.519, 3.399, 3.178], [-3.038, 9.527, 3.178], [1.519, 3.399, 3.178], [0.0, 7.636, 3.866], [-1.519, 1.509, 3.866], [-3.038, 7.636, 3.866], [-6.076, 7.636, 3.866], [0.0, 5.727, 4.196], [3.038, 5.727, 4.196], [-3.038, 5.727, 4.196], [-6.076, 5.727, 4.196], [-4.557, 4.734, 4.484], [-1.519, 4.734, 4.484], [-3.038, 10.861, 4.484], [1.519, 4.734, 4.484], [-0.001, 1.833, 5.082], [-4.564, 7.988, 5.058], [1.532, 7.948, 5.076], [-1.514, 8.009, 5.076], [-4.49, 4.325, 6.262], [-1.532, 4.324, 6.266], [-3.043, 10.471, 6.369], [1.453, 4.384, 6.317], [-0.017, 1.309, 6.815], [-4.558, 7.496, 6.799], [1.567, 7.451, 6.816], [-1.498, 7.606, 6.848], [-3.003, 6.608, 7.234], [-6.084, 6.511, 7.282], [3.057, 6.47, 7.32], [0.009, 6.605, 7.321], [-1.431, 10.731, 7.356], [-0.077, 4.685, 7.385], [-2.997, 4.711, 7.401], [2.962, 4.53, 7.447], [-2.927, 2.764, 8.039], [-4.668, 8.835, 8.042], [-0.067, 2.742, 8.072], [-1.376, 8.973, 8.119], [-4.522, 4.889, 8.812], [-1.407, 4.875, 8.854], [1.831, 4.666, 9.156], [1.443, 2.809, 9.252], [0.13, 9.054, 9.259], [-1.541, 2.962, 9.51], [-4.5, 6.21, 10.099], [-2.994, 10.482, 10.154], [-5.97, 7.327, 10.158], [-2.881, 7.217, 10.194], [-1.302, 6.157, 10.216], [2.907, 7.146, 10.341], [-0.073, 7.508, 10.346], [-3.094, 3.392, 10.538], [-0.023, 3.069, 10.686], [2.885, 5.12, 10.955], [-2.754, 8.908, 11.068], [0.044, 1.21, 11.353], [1.313, 7.967, 11.671], [-1.376, 5.277, 11.804], [-4.578, 5.753, 11.874], [-4.395, 9.201, 11.999], [1.303, 5.144, 12.215], [-1.804, 9.032, 12.656], [-0.147, 3.73, 12.852], [-3.004, 5.025, 12.966], [-5.19, 7.465, 13.013], [-0.198, 0.549, 13.705], [-2.677, 2.57, 13.888], [-3.319, 9.944, 14.035], [1.738, 5.876, 14.188], [-0.89, 7.893, 14.176], [-3.502, 6.952, 15.051], [1.601, 2.961, 15.088], [-0.955, 4.977, 15.15], [-6.096, 6.13, 15.742], [-0.987, 2.113, 15.836], [-3.632, 4.096, 15.886], [3.433, 5.352, 16.424], [-1.692, 9.378, 16.392], [0.867, 7.382, 16.501], [-4.272, 8.642, 17.152], [-1.754, 6.561, 17.207], [0.812, 4.565, 17.19], [0.679, 1.623, 17.952], [-4.411, 5.719, 17.966], [-1.881, 3.669, 17.987], [-2.467, 11.046, 18.64], [0.042, 8.968, 18.692], [2.589, 6.939, 18.659], [2.493, 4.081, 19.323], [-2.587, 8.16, 19.313], [-0.06, 6.1, 19.36], [-5.236, 7.296, 20.091], [-2.723, 5.221, 20.146], [-0.176, 3.209, 20.117], [-0.238, 0.385, 20.896], [-5.301, 4.497, 20.866], [-2.801, 2.383, 20.886]]}, "structure_relaxed_in_r2scan": {"lattice_angstrom": [[4.557, 6.128, 0.0], [-7.596, 6.128, 0.0], [-1.017, 4.432, 37.161]], "species": ["Zr", "Zr", "Zr", "Os", "Os", "Os", "Zr", "Zr", "Zr", "Ga", "Os", "Os", "Zr", "Zr", "Zr", "O", "O", "O", "O", "O", "O", "Ga", "O", "O", "Zr", "Ga", "Ga", "O", "Ga", "O", "O", "O", "O", "Ga", "Ga", "Ga", "O", "O", "O", "O", "O", "O", "O", "Ga", "Ga", "Ga", "Ga", "O", "O", "O", "O", "Ga", "Ga", "Ga", "Ga", "O", "O", "O", "O", "O", "O", "O", "O", "Ga", "Ga", "Ga", "Ga", "O", "O", "O", "O", "Ga", "Ga", "Ga", "Ga", "O", "O", "O", "O", "O", "O", "O", "O", "Ga", "Ga", "Ga", "Ga", "O", "O", "O", "O", "Ga", "Ga", "Ga", "Ga", "O", "O", "O", "O", "O", "O", "O", "O", "Ga", "Ga", "Ga", "Ga", "O", "O", "O", "O", "Ga", "Ga", "Ga", "Ga", "O", "O", "O", "O", "O", "O", "O", "O", "Ga", "Ga", "Ga", "Ga", "O", "O", "O", "O", "Ga", "Ga", "Ga", "Ga", "O", "O", "O", "O", "O", "O", "O", "O", "Ga", "Ga", "Ga", "Ga", "O", "O", "O", "O", "Ga", "Ga", "Ga", "Ga", "O", "O", "O", "O", "O", "O", "O", "Ga", "Ga", "Ga", "Ga", "O", "O", "O", "Ga", "O", "O", "O", "O", "Zr", "Ga", "Ga", "Ga", "O", "O", "O", "O", "O", "Zr", "Zr", "Zr", "Os", "Os", "Zr", "Zr", "Zr", "Os", "Os", "Os", "Zr", "Zr", "Zr", "Os", "Os", "Os", "Zr", "Zr", "Zr", "Os", "Os", "Os", "Zr", "Zr", "Zr", "Os", "Os", "Os", "Zr", "Zr", "Zr", "Os", "Os", "Os"], "cartesian_positions_angstrom": [[-2.287, 5.385, -15.713], [-4.925, 7.416, -15.701], [0.17, 3.364, -15.627], [-2.49, 2.488, -14.962], [-4.955, 4.628, -14.962], [0.061, 0.393, -14.913], [-3.058, 9.924, -14.001], [2.019, 5.673, -13.854], [-0.351, 7.898, -13.864], [-3.057, 7.136, -13.67], [-0.584, 5.104, -13.712], [1.745, 2.674, -13.53], [-0.954, 2.081, -12.907], [-3.278, 4.307, -12.828], [-5.878, 6.021, -12.721], [2.908, 4.131, -12.613], [0.121, 8.934, -12.066], [-2.288, 10.424, -12.044], [2.488, 6.76, -12.012], [-1.537, 3.795, -11.777], [-4.058, 5.603, -11.401], [1.347, 2.293, -11.121], [-0.308, 6.244, -10.726], [-6.392, 6.443, -10.62], [-3.556, 9.96, -10.548], [1.466, 6.465, -10.481], [-0.156, 9.221, -10.24], [-4.6, 8.273, -10.188], [-1.607, 3.336, -9.985], [-0.083, 2.337, -9.872], [-1.83, 8.545, -9.921], [1.476, 8.341, -9.814], [2.417, 4.995, -9.823], [-4.613, 6.399, -9.702], [-1.412, 6.74, -9.375], [0.067, 0.591, -9.128], [-4.589, 4.58, -8.931], [-1.586, 4.687, -8.756], [-2.92, 10.887, -8.759], [-3.09, 6.71, -8.281], [-0.088, 6.688, -7.984], [-5.968, 6.778, -8.025], [3.164, 6.774, -7.967], [3.127, 4.93, -7.441], [-3.096, 4.829, -7.482], [-1.49, 10.928, -7.424], [-0.133, 4.929, -7.293], [-4.531, 9.131, -7.252], [0.008, 3.02, -7.138], [-1.504, 9.022, -7.113], [-3.043, 2.946, -7.069], [-3.054, 8.065, -6.905], [0.021, 8.061, -6.774], [-6.038, 8.182, -6.808], [-1.507, 2.009, -6.764], [-2.99, 11.314, -6.234], [-4.553, 5.178, -6.28], [1.528, 5.138, -6.335], [-1.63, 5.245, -6.218], [0.009, 7.59, -5.004], [-1.514, 1.5, -5.011], [-3.058, 7.655, -5.085], [-6.074, 7.677, -5.043], [-3.038, 10.878, -4.484], [-4.557, 4.751, -4.484], [1.519, 4.751, -4.484], [-1.519, 4.751, -4.484], [0.0, 3.757, -4.196], [-4.557, 9.885, -4.196], [-3.038, 3.757, -4.196], [-1.519, 9.885, -4.196], [0.0, 1.848, -3.866], [-4.557, 7.976, -3.866], [1.519, 7.976, -3.866], [-1.519, 7.976, -3.866], [-3.038, 12.213, -3.178], [-4.557, 6.085, -3.178], [1.519, 6.085, -3.178], [-1.519, 6.085, -3.178], [0.0, 8.141, -2.462], [-1.519, 2.013, -2.462], [-3.038, 8.141, -2.462], [-6.076, 8.141, -2.462], [0.0, 6.251, -1.775], [3.038, 6.251, -1.775], [-3.038, 6.251, -1.775], [-6.076, 6.251, -1.775], [0.0, 4.341, -1.445], [3.038, 4.341, -1.445], [-3.038, 4.341, -1.445], [-1.519, 10.469, -1.445], [0.0, 9.476, -1.156], [-1.519, 3.348, -1.156], [-3.038, 9.476, -1.156], [1.519, 3.348, -1.156], [0.0, 0.476, -0.616], [-4.557, 6.604, -0.616], [1.519, 6.604, -0.616], [-1.519, 6.604, -0.616], [0.0, 9.008, 0.616], [-1.519, 2.88, 0.616], [-3.038, 9.008, 0.616], [1.519, 2.88, 0.616], [0.0, 0.008, 1.156], [-4.557, 6.136, 1.156], [1.519, 6.136, 1.156], [-1.519, 6.136, 1.156], [0.0, 5.143, 1.445], [3.038, 5.143, 1.445], [-3.038, 5.143, 1.445], [-6.076, 5.143, 1.445], [0.0, 3.233, 1.775], [-4.557, 9.361, 1.775], [-3.038, 3.233, 1.775], [-1.519, 9.361, 1.775], [0.0, 1.343, 2.462], [-4.557, 7.471, 2.462], [1.519, 7.471, 2.462], [-1.519, 7.471, 2.462], [0.0, 9.527, 3.178], [-1.519, 3.399, 3.178], [-3.038, 9.527, 3.178], [1.519, 3.399, 3.178], [0.0, 7.636, 3.866], [-1.519, 1.509, 3.866], [-3.038, 7.636, 3.866], [-6.076, 7.636, 3.866], [0.0, 5.727, 4.196], [3.038, 5.727, 4.196], [-3.038, 5.727, 4.196], [-6.076, 5.727, 4.196], [-4.557, 4.734, 4.484], [-1.519, 4.734, 4.484], [-3.038, 10.861, 4.484], [1.519, 4.734, 4.484], [-0.002, 1.825, 5.056], [-4.563, 7.974, 5.032], [1.53, 7.942, 5.053], [-1.513, 7.992, 5.049], [-4.483, 4.315, 6.248], [-1.525, 4.314, 6.253], [-3.042, 10.441, 6.344], [1.446, 4.356, 6.293], [-0.017, 1.31, 6.815], [-4.56, 7.483, 6.794], [1.564, 7.451, 6.818], [-1.5, 7.59, 6.843], [-3.003, 6.586, 7.181], [-6.086, 6.49, 7.213], [3.054, 6.451, 7.253], [0.008, 6.579, 7.269], [-1.431, 10.715, 7.359], [-0.072, 4.66, 7.407], [-2.988, 4.69, 7.416], [2.957, 4.509, 7.433], [-2.933, 2.745, 8.041], [-4.696, 8.82, 8.016], [-0.071, 2.728, 8.063], [-1.36, 8.956, 8.086], [-4.521, 4.878, 8.806], [-1.431, 4.854, 8.845], [1.789, 4.652, 9.103], [1.43, 2.785, 9.26], [0.125, 9.046, 9.259], [-1.544, 2.906, 9.551], [-4.509, 6.197, 10.11], [-3.022, 10.454, 10.125], [-5.983, 7.293, 10.125], [-2.908, 7.215, 10.176], [-1.343, 6.152, 10.213], [3.009, 7.095, 10.24], [-0.113, 7.508, 10.326], [-3.102, 3.356, 10.55], [-0.007, 3.063, 10.691], [2.86, 5.131, 10.89], [-2.781, 8.898, 11.073], [0.05, 1.185, 11.365], [1.146, 8.007, 11.752], [-1.376, 5.291, 11.799], [-4.583, 5.735, 11.875], [-4.432, 9.179, 11.982], [1.333, 5.179, 12.2], [-1.815, 9.011, 12.657], [-0.114, 3.741, 12.861], [-2.986, 5.044, 12.985], [-5.165, 7.45, 13.018], [-0.199, 0.544, 13.709], [-2.682, 2.608, 13.898], [-3.334, 9.938, 14.056], [1.748, 5.876, 14.186], [-0.925, 7.895, 14.219], [-3.525, 6.962, 15.045], [1.61, 3.013, 15.051], [-0.942, 4.994, 15.107], [-6.106, 6.136, 15.764], [-0.982, 2.132, 15.835], [-3.632, 4.119, 15.894], [3.427, 5.36, 16.438], [-1.692, 9.394, 16.401], [0.859, 7.388, 16.507], [-4.28, 8.656, 17.16], [-1.752, 6.586, 17.208], [0.814, 4.594, 17.183], [0.696, 1.651, 17.951], [-4.399, 5.756, 17.959], [-1.868, 3.713, 17.985], [-2.458, 11.067, 18.648], [0.053, 9.003, 18.704], [2.608, 6.973, 18.648], [2.503, 4.101, 19.32], [-2.58, 8.179, 19.337], [-0.044, 6.14, 19.36], [-5.221, 7.336, 20.105], [-2.696, 5.27, 20.146], [-0.148, 3.257, 20.102], [-0.222, 0.425, 20.884], [-5.27, 4.556, 20.829], [-2.762, 2.437, 20.883]]}}, {"contact_face": "(110)", "contact_strains_percent": [-1.5, -6.4], "area_angstrom2": 55.9, "formula": "Ga49O74Os17Zr24", "electron_barrier_eV": -0.06, "hole_barrier_eV": 4.24, "interface_energy_J_per_m2": 0.04, "rough_electron_barriers_at_the_semiconductors_upper_and_lower_faces_from_the_field_in_its_middle_eV": [-0.26, 0.14], "k_mesh": [4, 4, 1], "largest_force_eV_per_angstrom": 0.233, "relaxation_settled": true, "thickest_mixed_layer_angstrom": 2.6, "contact_atoms": 41, "contact_atoms_over_3.6_angstrom_from_the_semiconductors": 19, "structure_from_the_learned_potential": {"lattice_angstrom": [[4.557, 6.128, 0.0], [-4.557, 6.128, 0.0], [0.669, 0.2, 36.721]], "species": ["Zr", "Os", "Zr", "Os", "Os", "Os", "Zr", "Zr", "O", "Os", "Ga", "Zr", "Zr", "Zr", "Zr", "O", "O", "O", "O", "Ga", "Ga", "O", "O", "Ga", "O", "Ga", "Ga", "Ga", "O", "O", "O", "O", "O", "O", "Ga", "Ga", "Ga", "O", "O", "O", "Ga", "Ga", "Ga", "O", "O", "O", "O", "O", "O", "Ga", "Ga", "Ga", "O", "O", "O", "Ga", "Ga", "Ga", "O", "O", "O", "O", "O", "O", "Ga", "Ga", "Ga", "O", "O", "O", "Ga", "Ga", "Ga", "O", "O", "O", "O", "O", "O", "Ga", "Ga", "Ga", "O", "O", "O", "Ga", "Ga", "Ga", "O", "O", "O", "O", "O", "O", "Ga", "Ga", "Ga", "O", "O", "O", "Ga", "Ga", "Ga", "O", "O", "O", "O", "O", "O", "Ga", "Ga", "Ga", "O", "O", "O", "Ga", "Ga", "Ga", "O", "O", "O", "O", "O", "O", "Ga", "Ga", "Ga", "O", "Zr", "O", "O", "Ga", "O", "O", "O", "Zr", "Zr", "Zr", "Ga", "Ga", "Os", "Os", "Zr", "Os", "Zr", "Os", "Zr", "Zr", "Zr", "Zr", "Zr", "Zr", "Os", "Os", "Os", "Os", "Zr", "Zr", "Zr", "Zr", "Os", "Os", "Os", "Os"], "cartesian_positions_angstrom": [[-0.28, 11.02, -15.094], [-2.65, 6.407, -15.101], [-0.267, 7.867, -14.954], [1.986, 9.46, -14.958], [2.024, 3.326, -14.969], [2.008, 6.39, -14.903], [-0.3, 1.778, -14.82], [-0.25, 4.887, -14.837], [-1.274, 6.437, -13.508], [-0.199, 9.601, -12.852], [-0.545, 3.22, -12.575], [-2.649, 5.008, -12.577], [-2.352, 8.064, -12.491], [2.422, 5.042, -12.43], [1.48, 7.791, -12.174], [1.27, 3.601, -11.499], [-2.933, 6.403, -10.973], [0.189, 6.441, -10.84], [2.932, 6.317, -10.812], [-0.052, 9.566, -10.377], [-1.51, 3.403, -10.24], [-1.531, 8.422, -9.928], [1.512, 8.485, -9.938], [1.443, 3.178, -9.683], [-0.124, 2.264, -9.679], [-0.037, 0.395, -9.596], [-1.391, 6.549, -9.6], [1.507, 6.597, -9.403], [0.003, 10.83, -8.97], [-1.485, 4.722, -8.914], [1.504, 4.712, -8.737], [-3.032, 6.737, -8.206], [-0.004, 6.754, -8.111], [3.02, 6.715, -8.111], [-3.033, 4.861, -7.484], [3.026, 4.872, -7.362], [-0.001, 4.878, -7.34], [-1.551, 9.067, -7.197], [1.532, 9.076, -7.217], [0.031, 2.951, -7.103], [3.048, 8.098, -6.815], [-3.036, 8.014, -6.8], [-0.0, 8.13, -6.814], [-1.544, 5.208, -6.286], [0.018, 11.302, -6.302], [1.518, 5.259, -6.237], [3.04, 7.619, -5.058], [-0.004, 7.638, -5.064], [-3.035, 7.582, -5.044], [-1.519, 4.751, -4.484], [0.0, 10.878, -4.484], [1.519, 4.751, -4.484], [-1.519, 9.885, -4.196], [0.0, 3.757, -4.196], [1.519, 9.885, -4.196], [-1.519, 7.976, -3.866], [0.0, 1.848, -3.866], [1.519, 7.976, -3.866], [-1.519, 6.085, -3.178], [0.0, 12.213, -3.178], [1.519, 6.085, -3.178], [3.038, 8.141, -2.462], [0.0, 8.141, -2.462], [-3.038, 8.141, -2.462], [3.038, 6.251, -1.775], [0.0, 6.251, -1.775], [-3.038, 6.251, -1.775], [3.038, 4.341, -1.445], [0.0, 4.341, -1.445], [-3.038, 4.341, -1.445], [-1.519, 3.348, -1.156], [0.0, 9.476, -1.156], [1.519, 3.348, -1.156], [-1.519, 6.604, -0.616], [0.0, 0.476, -0.616], [1.519, 6.604, -0.616], [-1.519, 2.88, 0.616], [0.0, 9.008, 0.616], [1.519, 2.88, 0.616], [-1.519, 6.136, 1.156], [0.0, 0.008, 1.156], [1.519, 6.136, 1.156], [3.038, 5.143, 1.445], [0.0, 5.143, 1.445], [-3.038, 5.143, 1.445], [-1.519, 9.361, 1.775], [0.0, 3.233, 1.775], [1.519, 9.361, 1.775], [-1.519, 7.471, 2.462], [0.0, 1.343, 2.462], [1.519, 7.471, 2.462], [-1.519, 3.399, 3.178], [0.0, 9.527, 3.178], [1.519, 3.399, 3.178], [3.038, 7.636, 3.866], [0.0, 7.636, 3.866], [-3.038, 7.636, 3.866], [3.038, 5.727, 4.196], [0.0, 5.727, 4.196], [-3.038, 5.727, 4.196], [-1.519, 4.734, 4.484], [0.0, 10.861, 4.484], [1.519, 4.734, 4.484], [-1.513, 7.964, 5.063], [-0.005, 1.884, 5.073], [1.512, 7.978, 5.05], [-1.504, 4.433, 6.337], [0.022, 10.413, 6.264], [1.5, 4.326, 6.289], [-1.528, 7.415, 6.782], [1.516, 7.478, 6.782], [-0.024, 1.452, 6.842], [3.042, 6.565, 7.205], [-3.087, 6.602, 7.272], [0.01, 6.564, 7.364], [3.047, 4.638, 7.324], [0.028, 4.666, 7.485], [-3.05, 4.698, 7.459], [1.534, 8.857, 8.026], [-1.538, 8.789, 8.057], [-0.027, 2.83, 8.164], [-0.084, 10.931, 8.795], [1.65, 4.764, 8.932], [-1.79, 4.786, 9.054], [-0.008, 9.065, 9.185], [1.531, 2.859, 9.454], [-1.606, 2.919, 9.548], [3.351, 7.323, 10.106], [3.103, 5.42, 10.304], [-3.177, 7.38, 10.357], [1.246, 8.912, 10.565], [-2.314, 5.782, 10.62], [-1.371, 9.35, 10.603], [-0.021, 3.422, 10.825], [-0.632, 6.552, 11.054], [-0.051, 8.333, 12.046], [0.139, 1.676, 12.09], [0.189, 5.008, 12.162], [0.6, 11.175, 12.575], [2.146, 6.734, 12.529], [0.386, 3.51, 14.579], [0.408, 6.602, 14.58], [2.704, 4.995, 14.499], [0.372, 9.65, 14.609], [-1.866, 5.082, 14.549], [-4.185, 6.599, 14.678], [2.665, 8.198, 14.646], [-1.939, 8.098, 14.64], [0.385, 2.015, 17.03], [0.416, 5.063, 16.964], [0.405, 8.116, 17.013], [0.396, 11.185, 16.977], [-1.875, 6.594, 16.961], [-1.878, 9.652, 16.954], [2.684, 6.59, 16.966], [-1.88, 3.548, 16.992], [2.686, 8.122, 19.421], [-1.855, 5.051, 19.349], [-1.895, 8.141, 19.368], [2.653, 5.068, 19.366], [-4.159, 6.602, 19.347], [0.4, 3.535, 19.444], [0.403, 6.589, 19.379], [0.398, 9.65, 19.365]]}, "structure_relaxed_in_r2scan": {"lattice_angstrom": [[4.557, 6.128, 0.0], [-4.557, 6.128, 0.0], [0.33, 0.201, 36.77]], "species": ["Zr", "Os", "Zr", "Os", "Os", "Os", "Zr", "Zr", "O", "Os", "Ga", "Zr", "Zr", "Zr", "Zr", "O", "O", "O", "O", "Ga", "Ga", "O", "O", "Ga", "O", "Ga", "Ga", "Ga", "O", "O", "O", "O", "O", "O", "Ga", "Ga", "Ga", "O", "O", "O", "Ga", "Ga", "Ga", "O", "O", "O", "O", "O", "O", "Ga", "Ga", "Ga", "O", "O", "O", "Ga", "Ga", "Ga", "O", "O", "O", "O", "O", "O", "Ga", "Ga", "Ga", "O", "O", "O", "Ga", "Ga", "Ga", "O", "O", "O", "O", "O", "O", "Ga", "Ga", "Ga", "O", "O", "O", "Ga", "Ga", "Ga", "O", "O", "O", "O", "O", "O", "Ga", "Ga", "Ga", "O", "O", "O", "Ga", "Ga", "Ga", "O", "O", "O", "O", "O", "O", "Ga", "Ga", "Ga", "O", "O", "O", "Ga", "Ga", "Ga", "O", "O", "O", "O", "O", "O", "Ga", "Ga", "Ga", "O", "Zr", "O", "O", "Ga", "O", "O", "O", "Zr", "Zr", "Zr", "Ga", "Ga", "Os", "Os", "Zr", "Os", "Zr", "Os", "Zr", "Zr", "Zr", "Zr", "Zr", "Zr", "Os", "Os", "Os", "Os", "Zr", "Zr", "Zr", "Zr", "Os", "Os", "Os", "Os"], "cartesian_positions_angstrom": [[-0.327, 11.088, -15.046], [-2.729, 6.472, -15.092], [-0.314, 7.914, -14.959], [1.947, 9.523, -14.964], [1.957, 3.385, -14.943], [1.971, 6.452, -14.835], [-0.363, 1.852, -14.805], [-0.292, 4.952, -14.813], [-1.326, 6.487, -13.536], [-0.234, 9.621, -12.831], [-0.493, 3.287, -12.53], [-2.645, 5.016, -12.593], [-2.438, 8.094, -12.564], [2.371, 5.092, -12.389], [1.498, 7.856, -12.242], [1.249, 3.618, -11.462], [-2.932, 6.405, -10.92], [0.225, 6.444, -10.815], [2.952, 6.326, -10.775], [-0.068, 9.573, -10.368], [-1.518, 3.409, -10.232], [-1.512, 8.438, -9.805], [1.501, 8.514, -9.896], [1.452, 3.178, -9.675], [-0.117, 2.274, -9.633], [0.004, 0.399, -9.641], [-1.355, 6.553, -9.648], [1.53, 6.625, -9.405], [-0.002, 10.851, -8.922], [-1.473, 4.746, -8.874], [1.511, 4.711, -8.71], [-3.045, 6.739, -8.15], [0.013, 6.76, -8.084], [3.004, 6.73, -8.075], [-3.034, 4.887, -7.486], [3.034, 4.89, -7.374], [-0.002, 4.897, -7.353], [-1.547, 9.088, -7.099], [1.532, 9.106, -7.143], [0.026, 2.97, -7.04], [3.048, 8.108, -6.816], [-3.039, 8.027, -6.795], [0.001, 8.135, -6.817], [-1.538, 5.223, -6.26], [0.014, 11.324, -6.272], [1.519, 5.265, -6.217], [3.039, 7.637, -5.033], [-0.001, 7.652, -5.039], [-3.036, 7.601, -5.016], [-1.519, 4.751, -4.484], [0.0, 10.878, -4.484], [1.519, 4.751, -4.484], [-1.519, 9.885, -4.196], [0.0, 3.757, -4.196], [1.519, 9.885, -4.196], [-1.519, 7.976, -3.866], [0.0, 1.848, -3.866], [1.519, 7.976, -3.866], [-1.519, 6.085, -3.178], [0.0, 12.213, -3.178], [1.519, 6.085, -3.178], [3.038, 8.141, -2.462], [0.0, 8.141, -2.462], [-3.038, 8.141, -2.462], [3.038, 6.251, -1.775], [0.0, 6.251, -1.775], [-3.038, 6.251, -1.775], [3.038, 4.341, -1.445], [0.0, 4.341, -1.445], [-3.038, 4.341, -1.445], [-1.519, 3.348, -1.156], [0.0, 9.476, -1.156], [1.519, 3.348, -1.156], [-1.519, 6.604, -0.616], [0.0, 0.476, -0.616], [1.519, 6.604, -0.616], [-1.519, 2.88, 0.616], [0.0, 9.008, 0.616], [1.519, 2.88, 0.616], [-1.519, 6.136, 1.156], [0.0, 0.008, 1.156], [1.519, 6.136, 1.156], [3.038, 5.143, 1.445], [0.0, 5.143, 1.445], [-3.038, 5.143, 1.445], [-1.519, 9.361, 1.775], [0.0, 3.233, 1.775], [1.519, 9.361, 1.775], [-1.519, 7.471, 2.462], [0.0, 1.343, 2.462], [1.519, 7.471, 2.462], [-1.519, 3.399, 3.178], [0.0, 9.527, 3.178], [1.519, 3.399, 3.178], [3.038, 7.636, 3.866], [0.0, 7.636, 3.866], [-3.038, 7.636, 3.866], [3.038, 5.727, 4.196], [0.0, 5.727, 4.196], [-3.038, 5.727, 4.196], [-1.519, 4.734, 4.484], [0.0, 10.861, 4.484], [1.519, 4.734, 4.484], [-1.514, 7.964, 5.037], [-0.007, 1.841, 5.054], [1.517, 7.955, 5.031], [-1.502, 4.304, 6.261], [0.02, 10.39, 6.24], [1.493, 4.286, 6.254], [-1.517, 7.444, 6.792], [1.524, 7.487, 6.796], [-0.005, 1.451, 6.862], [3.049, 6.551, 7.194], [-3.064, 6.56, 7.154], [0.012, 6.53, 7.218], [3.029, 4.589, 7.289], [-0.022, 4.642, 7.525], [-3.005, 4.67, 7.443], [1.49, 8.839, 8.047], [-1.514, 8.788, 8.079], [0.062, 2.783, 8.174], [-0.046, 10.965, 8.744], [1.646, 4.786, 8.864], [-1.59, 4.816, 8.822], [0.001, 9.102, 9.255], [1.546, 2.896, 9.544], [-1.604, 3.088, 9.59], [3.297, 7.472, 10.122], [3.121, 5.564, 10.114], [-3.19, 7.433, 10.514], [1.302, 9.172, 10.605], [-2.264, 5.912, 10.986], [-1.372, 9.47, 10.608], [0.017, 3.545, 10.818], [-0.41, 6.808, 11.015], [0.042, 8.472, 12.1], [-0.036, 1.815, 12.097], [0.024, 5.109, 12.22], [-0.058, 11.312, 12.674], [2.21, 6.642, 12.592], [0.008, 3.58, 14.585], [0.036, 6.666, 14.613], [2.269, 5.034, 14.748], [0.019, 9.733, 14.643], [-2.256, 5.169, 14.499], [-4.575, 6.681, 14.698], [2.293, 8.268, 14.688], [-2.265, 8.176, 14.59], [0.013, 2.083, 17.049], [-0.008, 5.126, 17.022], [0.014, 8.172, 17.037], [0.031, 11.254, 17.045], [-2.266, 6.662, 16.977], [-2.261, 9.718, 17.057], [2.3, 6.662, 17.064], [-2.272, 3.599, 17.041], [2.304, 8.183, 19.466], [-2.249, 5.114, 19.422], [-2.279, 8.198, 19.428], [2.264, 5.137, 19.44], [-4.546, 6.667, 19.406], [0.013, 3.59, 19.464], [0.008, 6.65, 19.419], [0.008, 9.716, 19.414]]}}], "notes_on_the_results": {"notes": ["in cells 1 and 2 one or more of the contact's atoms have at least four O neighbours, as in their oxide, which the mixed layer's thickness can miss; the barrier is that of this reacted interface", "in cell 1 the two interfaces together hold much more O than the semiconductor's formula gives, as the search could add and remove atoms; a real contact with less O to draw on could have another barrier", "at electron barriers under 0.31 eV the Fermi level is inside r²SCAN's own conduction band, whose electrons may hold the barrier up", "in all of its cells the two crystals have mixed, so the interface isn't abrupt: the barrier there is that of the mixed layer found, and not of the contact's own crystal and face, and the interface energy includes the heat of that reaction, as far as this thin cell and short search let it go", "the search could add or remove atoms at the chemical potentials given, as if from a reservoir, and the interface energy includes what that gained; had the two crystals been their only source, with pure elements left over, the same cells would give 0.77 J/m², or less if those elements reacted in turn", "the valence edge is the highest level on the k-mesh, without spin–orbit coupling, so the gap and the hole barrier may be a little over this method's converged values"]}, "run_times": ["structure search with the learned potential PET-MAD, 3 runs (164 to 218 atoms): 644 to 822 s each on 16 vCPUs (AMD EPYC).", "r²SCAN relaxation, 2 runs (164 to 218 atoms): 345 to 1,023 s each on 16 vCPUs (Intel Xeon).", "r²SCAN single point (218 atoms): 874 s on 60 vCPUs (Intel Xeon).", "r²SCAN single point (164 atoms): 415 s on 16 vCPUs (Intel Xeon)."]}